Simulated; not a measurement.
{"formula": "Ti4NbFe5", "space_group": "P4/mmm", "property": "magnetocrystalline anisotropy and orbital moments", "method": {"name": "r²SCAN with spin–orbit coupling, in the projected form, by second variation, summed by tetrahedra", "program": "dft", "known_error": "On 20 ferromagnetic metals in our tests, given their measured structures and orders, it had the measured easy direction for 16 and the anisotropy constant within a factor of two for 10, but another order can reverse its sign. r²SCAN has no unique form for spins that can tilt. On 60 random magnets with small cells, in the DFT code but with smearing, older PAW data and coarser k-meshes, the spin–orbit part in its multicollinear form, which we trust less, differed from the projected form's by a median of 21%, and had the other sign for 6. In the projected form, second variation came within 10% of self-consistent runs for 56 of the 58 of those that had both."}, "notes": ["The anisotropy is for 0 K, and includes the dipolar energy. We haven't tested the orbital moments against measurements.", "The remaining notes are on the crystal's structure and ground state.", "r²SCAN puts the magnetic metals Cr, Fe and Co too low in energy beside many of their compounds, so one that has been made can seem unstable, most of all where that element is among its competing phases.", "r²SCAN can give a metal moments that are too large, or that the real one lacks, and can choose the wrong order."], "caution": "The crystal's structure or ground state is in some doubt; see the notes after the results.", "values": {"anisotropy_constant_MJ_per_m3": 0.064, "anisotropy_energy_meV_per_magnetic_atom": 0.026, "easy_axis": "a", "hard_axis": "b", "direction_is_clear_of_the_k_point_error": true, "orbital_moments_μB": {"spins along a": {"Fe1": 0.005, "Fe2": 0.024, "Fe3": 0.006}, "spins along c": {"Fe1": 0.003, "Fe2": 0.022, "Fe3": 0.005}}}, "structure": {"cell": {"a": 2.954, "c": 15.028}, "sites": [["Ti", "2g", 0, 0, 0.2059], ["Ti", "2g", 0, 0, 0.402], ["Nb", "1a", 0, 0, 0], ["Fe", "1d", 0.5, 0.5, 0.5], ["Fe", "2h", 0.5, 0.5, 0.107], ["Fe", "2h", 0.5, 0.5, 0.3048]], "relaxed_in": "r²SCAN", "starting_structure": "a calculated one from the Alexandria database"}, "ground_state": {"method": "r²SCAN", "program": "dft", "energy_above_hull_meV_per_atom": 50, "magnetic_order": "antiferromagnetic"}, "notes_on_the_results": {"notes": ["In the calculated order, spins are opposed in half of the Fe2–Fe2 pairs at 2.95 Å and in none at 3.22 Å. An element's sites are numbered as they come in the structure. The real crystal's pattern can be another.", "Spin–orbit coupling is added to the collinear state by second variation. In r²SCAN the spin moments within atomic spheres are Fe1 ±0.31, Fe2 ±1.41, Fe3 ±0.44 μB. The magnetic atoms are taken to be those of Fe2.", "The easiest direction is a. Spins along c cost 0.0263 meV per magnetic atom more, and along b, the hardest, 0.0908. The barrier between the first two is K = 0.064 MJ/m³, to within about 0.008 from the k-points and how they are summed. The order has less symmetry than the crystal, and this is for the domain whose spins are reversed by the shortest step along b and kept by that along a.", "In meV per magnetic atom, the energy along c less that along a is made of +0.0260 from spin–orbit coupling in second variation with smearing, −0.0022 from removing the smearing and +0.0024 from the dipolar fields between the atoms (without a sample's shape). Half the change in each element's spin–orbit energy is Ti −0.0142, Nb −0.0094, Fe +0.0500. That splits what two elements cause together equally between them, and would add up to the first part if second order were exact.", "Orbital moments are means over a site's atoms, projected on orthogonalised (Löwdin) atomic orbitals, in second variation, and positive where parallel to the atom's spin.", "The dipolar part is summed over the spin density of the run without spin–orbit coupling. It leaves out each atom's field on itself, taking an atom to be all the points that lie nearest to it. With touching spheres as the atoms, it would be +0.0020 meV per magnetic atom, in place of +0.0024.", "In its projected form, r²SCAN sees the spin density only along the direction that is being tested, so a tilt of the spins away from that direction has no exchange field.", "The finest k-mesh has 1,600 points. The directions' energies are summed on it by tetrahedra, which have no smearing but converge more slowly with the k-mesh. The density, the spin and orbital moments and the elements' shares have a Gaussian smearing of 0.1 eV. The PAW data and the cutoff, of 561 eV, are the defaults of the DFT code.", "The remaining notes are on the crystal's structure and ground state.", "In its magnetic order, a distortion strains the crystal by up to 0.2%, which is averaged out in the structure that is given."]}, "run_times": {"this_property": ["r²SCAN single point (20 atoms, 200 k-points, spin-polarised): 78 s on 8 vCPUs (Intel Xeon).", "NumPy and SciPy, dipolar sum over the spin density: 11 s on 8 vCPUs (Intel Xeon).", "r²SCAN single point with force-theorem magnetic anisotropy, continued from the converged state (20 atoms, 200 k-points, 1,600-point k-mesh for the non-self-consistent bands, spin-polarised): 12 min on 8 vCPUs (Intel Xeon).", "Together these used 1.8 vCPU-hours."]}}